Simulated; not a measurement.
{"formula": "Tl3TaS4", "space_group": "I-43m", "property": "the gap and the moments in a hybrid functional", "method": {"name": "a hybrid functional, starting from the crystal as relaxed in r²SCAN+rVV10", "program": "dft", "settings": {"hybrid": "B3LYP"}, "run_in": "B3LYP", "as_run": ["The DFT code calculated the crystal as relaxed in r²SCAN+rVV10, with no atom moved, in B3LYP, which has 20% exact exchange at every range, with parameters fitted to molecules."], "in_general": "Bands and any moments are made self-consistent in the hybrid from the ground state's magnetic order, with atoms held and without spin–orbit coupling. The less a crystal screens, the more exact exchange it needs. In our tests against 125 nonmagnetic solids' measured gaps, HSE06 was mostly nearer where PBE0 gave under 5 eV, which averaged 0.5 too wide. PBE0 was nearer above. Beyond 6.5 eV both fell short. The DFT code gives the levels and the moments, and our own scripts find the band edges among them.", "caveats": ["Spin–orbit coupling, which is left out, may narrow this gap. In our tests on 202 insulators with thallium, pooled over methods from PBE and r²SCAN to hybrids and G₀W₀, it took 0.15 eV off the gap in the median, and up to 1.0."]}, "notes": ["The DFT code calculated the crystal as relaxed in r²SCAN+rVV10, with no atom moved, in B3LYP, which has 20% exact exchange at every range, with parameters fitted to molecules."], "values": {"band_gap_by_B3LYP_in_eV": 3.65}, "structure": {"cell": {"a": 7.652}, "sites": [["Tl", "6b", 0, 0.5, 0.5], ["Ta", "2a", 0, 0, 0], ["S", "8c", 0.1718, 0.1718, 0.1718]], "relaxed_in": "r²SCAN+rVV10", "starting_structure": "a measured one from the Crystallography Open Database"}, "notes_on_the_results": {"notes": ["Band gap (B3LYP): 3.65 eV, indirect, from N to H. The least direct gap is 3.72 eV, at N. Spin–orbit coupling, which is left out, may narrow this gap. In our tests on 202 insulators with thallium, pooled over methods from PBE and r²SCAN to hybrids and G₀W₀, it took 0.15 eV off the gap in the median, and up to 1.0. r²SCAN+rVV10's own gap is 2.81 eV, and its least direct gap is 2.82 eV."]}, "run_times": {"this_calculation": ["B3LYP single point with band energies (8 atoms, 4×4×4 k-mesh, bands at 2 k-points): 24 s on 16 vCPUs (Intel Xeon)."]}}